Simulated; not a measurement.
{"formula": "LuNiSn4", "space_group": "Cmmm", "property": "surface energy and work function", "of": {"face": "(0 1 0)", "terminations": ["half a plane of Sn, with Ni at 1.62 Å beneath it as cut", "half a plane of Sn, with Lu at 2.35 Å beneath it as cut"]}, "method": {"name": "r²SCAN on a slab", "program": "dft", "known_error": "In our r²SCAN tests, work functions were 0.2 eV too low on average and up to 0.7 (37 faces of 16 crystals), and five elements' mean surface energies within 21% of measurement; compounds' are untested."}, "notes": ["The slab has no spin, so any moment that Ni would take up at the face is left out.", "The surface stress is rough: in our test on one face of a metal, it went from 0.8 to 1.9 N/m with the mesh and the thickness.", "The cut leaves half of one plane on each side, and a face that ends in a whole plane can have very different values.", "The cut breaks 20.8 Sn–Sn (3.09 to 3.68 Å), 10.4 Lu–Sn (3.21 Å) and 10.4 Ni–Sn (2.72 to 2.73 Å) bonds per nm², for the two new faces together.", "The slab's two sides differ, so its energy and stress are their means, and any pair of numbers is in the order of the terminations.", "The slab is bare and stoichiometric. A learned potential (PET-OMat) chose its cut and starting positions, from which r²SCAN relaxed it, with its middle held. A reconstruction may have been missed, and no other thickness was tried.", "The values leave out spin–orbit coupling.", "The remaining notes are on the crystal's structure and ground state.", "r²SCAN puts grey tin, the reference for Sn, about 0.1 eV per atom too far below white tin, the metal (against the real difference in Mehl et al., arXiv:2010.07168). So a metal's formation energy can be about 0.1 eV too high for each Sn atom, as our fit to measured intermetallics also finds, with a wide scatter. That changes its energy above the hull only where elemental Sn is a competing phase."], "caution": "Some of these results are doubtful; see the notes after them.", "structure": {"cell": {"a": 4.363, "b": 28.274, "c": 4.398}, "sites": [["Lu", "4i", 0, 0.3073, 0], ["Ni", "4j", 0, 0.0524, 0.5], ["Sn", "2a", 0, 0, 0], ["Sn", "2c", 0.5, 0, 0.5], ["Sn", "4i", 0, 0.1094, 0], ["Sn", "4j", 0, 0.2145, 0.5], ["Sn", "4j", 0, 0.3902, 0.5]], "relaxed_in": "r²SCAN", "starting_structure": "a calculated one from the Materials Project", "slab": {"atoms": 24, "thickness_A": 14.1, "surface_cell": {"a": 4.4, "b": 8.73, "gamma": 90.0}}}, "values": {"mean_surface_energy_J_per_m2": 0.8, "work_function_eV": [4.57, 4.27], "mean_tensile_surface_stress_averaged_over_directions_N_per_m": 1.9, "outer_atoms_move_out_from_slab_middle_A": [{"Sn": {"least": -0.28, "greatest": -0.17}}, {"Sn": -0.27}]}, "ground_state": {"method": "r²SCAN", "program": "dft", "energy_above_hull_meV_per_atom": 68, "magnetic_order": "none"}, "notes_on_the_results": {"notes": ["Relaxing moves Sn atoms by up to 2.2 Å, so the values are of a face that has rearranged, and may no longer end as it was cut.", "Another cut of this face gives 0.77 J/m², as the mean of its two sides."]}, "run_times": {"this_property": ["The learned potential PET-OMat, first guess at the structure, which DFT may not use (12 atoms): 9 s on 4 vCPUs (Intel Xeon).", "The learned potential PET-OMat, screening and relaxations of candidate slabs, 3 runs (at most 112 atoms): from 33 s (1 face) to 7.4 min (16 faces) on 16 vCPUs (AMD EPYC), summing to 8.8 min.", "r²SCAN relaxation in a fixed cell, 5 runs (cell with vacuum): from 42 s (12 atoms, 81 k-points, 4 steps) to 13 min (72 atoms, 18 k-points, 6 steps) on 16 vCPUs (Intel Xeon), summing to 25 min.", "r²SCAN single point, 10 runs: from 27 s (12 atoms, 169 k-points, cell with vacuum) to 3.9 min (72 atoms, 26 k-points, cell with vacuum) on 16 vCPUs (Intel Xeon), summing to 16 min.", "Together these used 13 vCPU-hours.", "These runs were for 5 cuts of its faces together."]}}